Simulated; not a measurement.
{"formula": "K3Pt2S4", "space_group": "Cmcm", "property": "orbital make-up of the electronic states", "method": {"name": "r²SCAN+rVV10, with Löwdin's projections of the states", "program": "our DFT code", "known_error": "In our tests on 61 crystals, our DFT code and VASP agreed within 0.05 eV on a centre and 1 point on a share nine times in ten, but another choice of orbitals often changes a share by 10 to 60% of itself, and typically moves a centre by 0.1 eV, or by 0.3 for an early metal's d and 0.7 for a metal's p."}, "notes": ["Our DFT code projects the states on free atoms' orbitals, made orthogonal by Löwdin's method, and our own script averages over energy, so counts and shares are approximate.", "A shell's centre is the mean energy of the middle 80% of its filled states, over all its element's atoms, and its marks are the means around their 10% and 90% points. Its count includes its share of the bonds, so a formally empty shell has one too.", "Energies are from the Fermi level, and states are counted down to −12 eV, or −17 for K 3p and S 3p. A shell may have gaps between its marks, so its centre is a mean and needn't be a level. Weight in a distant band can pull a mark far out, and the centre too.", "Densities of states are of both spins, and are converged to about 5%, except beside narrow peaks and in dips. Those at the Fermi level are averaged over about 0.1 eV, so beside a steep edge they take in its tail.", "The empty d shell of K isn't projected on, though those of Ca, Sr and Ba are. So the other atoms' figures take in part of that weight, and can read up to about a fifth higher than they would beside one of those three.", "The rest of the states lies in shells that aren't named, such as most elements' outer s, or in no orbital, as between the atoms. Most metals' empty p shells aren't projected on, so their neighbours' counts and shares take in part of that weight.", "These states are calculated without spin–orbit coupling, which would split Pt 5d."], "caution": "The crystal's structure or ground state is in some doubt; see the notes after the results.", "values": {"filled_shells": {"K 3p": {"electrons_per_atom": 6.0, "centre_eV": -13.8, "lower_mark_eV": -14.1, "upper_mark_eV": -13.4}, "Pt 5d": {"electrons_per_atom": 8.5, "centre_eV": -2.95, "lower_mark_eV": -5.4, "upper_mark_eV": -0.9}, "S 3p": {"electrons_per_atom": 4.8, "centre_eV": -2.9, "lower_mark_eV": -5.6, "upper_mark_eV": -0.7}}, "states_at_the_fermi_level_per_eV_per_atom": 0.41, "mean_states_per_eV_per_atom_in_ranges_from_the_fermi_level": {"−1.5 to 0 eV": 0.69, "−0.3 to 0 eV": 0.55, "0 to 0.3 eV": 0.34, "0 to 1.5 eV": 0.073}, "shares_at_the_fermi_level_percent": {"S 3p": 56, "Pt 5d": 39, "the rest": 5}, "states_at_the_fermi_level_per_eV_per_atom_of_its_element": {"Pt 5d": 0.71, "S 3p": 0.52}}, "structure": {"cell": {"a": 7.125, "b": 9.925, "c": 13.368}, "sites": [["K", "4c", 0, 0.2451, 0.25], ["K", "8f", 0, 0.3377, 0.5625], ["Pt", "4a", 0, 0, 0], ["Pt", "4c", 0, 0.9156, 0.25], ["S", "16h", 0.216, 0.0697, 0.6201]], "relaxed_in": "r²SCAN+rVV10", "starting_structure": "a calculated one from the Open Quantum Materials Database"}, "ground_state": {"method": "r²SCAN+rVV10", "program": "our DFT code", "energy_above_hull_meV_per_atom": 48, "magnetic_order": "ferromagnetic", "kind_of_order_is_decided_in_this_method": false}, "notes_on_the_results": {"notes": ["Within 1.5 eV of the Fermi level the density of states, per eV and atom and averaged over about 0.1 eV, is highest (1.05) at −1.20 eV. It stays above half of that from −2.48 to −0.68 eV, which reaches beyond those 1.5 eV. Within 1.5 eV of the Fermi level it is lowest (0.000) at +1.05 eV.", "The remaining notes are on the crystal's structure and ground state.", "The magnetic order is undecided, since the lowest states are too close to rank with confidence. DFT often gives a metal weak moments that the real one lacks, so this one's may not be real."]}, "run_times": {"this_property": ["Our DFT code, r²SCAN+rVV10 single point with density of states (18 atoms, 108 k-points, 720-point k-mesh for the density of states, spin-polarised): 1.8 min on 16 vCPUs (Intel Xeon)."]}}